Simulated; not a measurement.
{"formula": "SrSbAsO6", "space_group": "P312", "property": "electronic permittivity and Born charges", "method": {"name": "HSE06 perturbation theory, with the ions held, on the structure from r²SCAN", "program": "dft", "known_error": "In our tests of HSE06 on 19 crystals without moments, the electronic permittivity was typically 2% from the measured one, and at worst 35% too low."}, "notes": ["The indices and the reflectance, at normal incidence, hold well below the gap and above the vibrations, and the polarisability is by Clausius and Mossotti's relation. A single permittivity is a mean over directions, and the single index and the reflectance follow from the mean electronic permittivity. The principal indices are listed lowest first, and the birefringence is their spread.", "Tensors have x along a and y in the plane of a and b, and a Born tensor is that of the atom at its site's listed position, with a row for each direction of the field.", "The structure's stability wasn't tested in HSE06.", "The values leave out spin–orbit coupling.", "The remaining notes are on the crystal's structure and ground state.", "The gap in r²SCAN is typically 20 to 30% too narrow, by our tests."], "structure": {"cell": {"a": 5.088, "c": 5.422}, "sites": [["Sr", "1a", 0, 0, 0], ["Sb", "1d", "1/3", "2/3", 0.5], ["As", "1f", "2/3", "1/3", 0.5], ["O", "6l", 0.3896, 0.0204, 0.3031]], "relaxed_in": "r²SCAN", "starting_structure": "a calculated one from the Alexandria database"}, "values": {"electronic_permittivity": 3.16, "refractive_index": 1.78, "principal_refractive_indices": [1.667, 1.83, 1.83], "birefringence": 0.163, "reflectance_below_the_gap": 0.078, "electronic_polarisability_Å3_per_formula_unit": 12.1, "electronic_permittivity_tensor": [[3.35, 0, 0], [0, 3.35, 0], [0, 0, 2.78]], "born_charges_e": [{"site": "Sr", "mean": 2.67, "tensor": [[2.39, 0, 0], [0, 2.39, 0], [0, 0, 3.22]]}, {"site": "Sb", "mean": 4.28, "tensor": [[5.01, 0, 0], [0, 5.01, 0], [0, 0, 2.82]]}, {"site": "As", "mean": 4.29, "tensor": [[4.98, 0, 0], [0, 4.98, 0], [0, 0, 2.9]]}, {"site": "O", "mean": -1.87, "tensor": [[-1.64, -0.05, -0.35], [-0.08, -2.49, -0.13], [-0.41, -0.07, -1.49]]}]}, "ground_state": {"method": "r²SCAN", "program": "dft", "energy_above_hull_meV_per_atom": 17, "magnetic_order": "none"}, "run_times": {"this_property": ["HSE06 single point (9 atoms, 3×3×3 k-mesh): 15 s on 16 vCPUs (Intel Xeon).", "HSE06 DFPT permittivity and Born charges with their ground state (9 atoms, 3×3×3 k-mesh, further k-points of its own for the field's response): 55 s on 16 vCPUs (Intel Xeon).", "Together these used 19 vCPU-minutes."]}}